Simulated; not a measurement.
{"material": "an amorphous solid of 70.5% SiO₂, 10.4% CaO, 13.2% Na₂O, 5.9% MgO by moles", "nominal_atomic_percent": {"Ca": 3.65, "Mg": 2.09, "Na": 9.31, "O": 60.1, "Si": 24.85}, "how_its_cells_were_made": "The learned potential PET-MAD-S 1.6 cooled 6 melts of about 100 atoms (starting temperature 3700 to 4100 K) at 81 to 90 K/ps, with its pressure corrected to DFT's, to 45% of their starting temperature, and then to 300 K in a few ps. VASP, in r²SCAN+rVV10 without spin, then relaxed each glass's atoms and volume at 0 K. Springs kept the hot anions from pairing. So fast a quench leaves more disorder than a real glass has, and the composition may really crystallise or unmix.", "cell": "Number 6 of 6. One cell's values scatter about the glass's.", "atoms_in_the_cell": {"Ca": 4, "Mg": 2, "Na": 10, "O": 61, "Si": 25}, "structure": {"method": "A learned potential's quench, last relaxed in r²SCAN+rVV10 by our DFT code.", "cubic_cell_side_angstrom": 11.148, "positions_angstrom": {"Ca": [[0.55, 9.74, 8.18], [7.03, 9.4, 2.0], [9.39, 2.52, 8.36], [4.37, 10.28, 6.53]], "Mg": [[2.52, 7.48, 5.51], [8.36, 7.04, 4.05]], "Na": [[5.51, 1.57, 4.9], [7.57, 1.47, 0.24], [10.72, 10.78, 1.09], [2.39, 1.02, 3.48], [4.52, 7.43, 0.42], [4.5, 4.9, 4.03], [1.02, 1.83, 10.75], [0.45, 6.7, 1.72], [7.6, 10.43, 5.3], [8.0, 3.59, 3.12]], "O": [[4.62, 4.11, 10.73], [9.9, 8.1, 9.18], [10.28, 3.92, 2.03], [3.06, 9.96, 3.42], [6.29, 0.39, 6.69], [5.59, 10.51, 3.93], [7.12, 8.27, 4.83], [9.0, 10.06, 2.73], [0.31, 3.66, 8.74], [1.73, 7.67, 3.53], [2.21, 10.53, 7.01], [1.79, 1.78, 7.75], [7.55, 7.03, 8.44], [8.81, 5.32, 0.51], [3.09, 7.48, 7.44], [5.69, 8.71, 9.67], [7.07, 4.01, 9.74], [1.34, 3.99, 6.41], [5.87, 6.06, 5.64], [0.07, 5.01, 10.94], [5.13, 0.04, 8.98], [0.48, 10.0, 3.13], [9.58, 2.03, 6.28], [1.15, 10.74, 10.5], [1.95, 8.44, 9.7], [3.75, 9.95, 10.83], [5.12, 5.06, 8.32], [10.54, 8.35, 0.66], [9.52, 7.22, 6.71], [5.73, 2.51, 8.15], [7.64, 0.92, 9.04], [0.86, 1.12, 5.37], [6.26, 10.7, 0.26], [6.31, 5.87, 0.36], [0.78, 8.25, 6.28], [5.78, 8.39, 7.09], [2.0, 8.91, 1.21], [3.46, 1.17, 5.62], [5.0, 8.43, 2.31], [0.98, 1.94, 1.88], [9.93, 10.79, 5.05], [6.21, 3.63, 4.72], [2.69, 5.6, 4.94], [4.44, 8.31, 4.95], [7.36, 4.33, 7.09], [10.2, 1.97, 3.72], [8.03, 7.81, 11.0], [3.38, 6.27, 9.87], [2.83, 3.93, 8.77], [7.77, 9.61, 8.25], [0.04, 5.91, 5.14], [10.03, 8.18, 4.36], [9.01, 10.17, 10.52], [1.02, 3.81, 3.81], [6.7, 3.3, 1.18], [9.65, 2.82, 10.77], [8.27, 5.29, 4.74], [1.07, 6.22, 8.71], [9.69, 5.51, 8.77], [7.76, 7.08, 2.27], [10.0, 0.11, 8.34]], "Si": [[9.46, 8.57, 10.73], [0.11, 2.85, 2.83], [10.77, 7.39, 5.65], [2.16, 9.59, 10.87], [6.23, 4.24, 0.03], [6.34, 4.0, 8.29], [2.43, 7.15, 8.82], [5.87, 7.68, 5.6], [1.3, 4.85, 5.03], [4.59, 9.33, 3.54], [10.14, 9.76, 3.78], [1.64, 3.37, 7.82], [8.67, 10.74, 9.01], [5.25, 10.21, 10.31], [9.92, 4.14, 0.45], [10.39, 1.24, 5.2], [1.81, 9.07, 2.83], [6.98, 4.77, 5.51], [9.16, 6.96, 8.25], [6.69, 8.41, 8.43], [3.98, 4.83, 9.43], [7.76, 6.51, 0.81], [2.11, 0.86, 6.41], [6.21, 0.96, 8.15], [0.04, 5.18, 9.33]]}}, "density": {"method": "The volume that VASP's r²SCAN+rVV10 gave after the learned potential's quench.", "known_error": "It was 4% from the measured density (root mean square) in 45 oxide glasses and dense films.", "g_per_cm3": 2.54}, "thermal_conductivity": {"method": "Calculated by the harmonic theory of Allen and Feldman, in r²SCAN+rVV10 without spin, by our plane-wave PAW DFT code. That relaxed the cell's atoms again at its volume, to 0.003 eV/Å, and found its force constants by perturbation theory, at 500 eV and Γ. They were interpolated to 4×4×4 wavevectors, with the long-ranged forces of the Born charges. A mode's diffusivity sums its couplings to the others by the heat flux, and we gave that sum's delta function a Gaussian's standard deviation of 1.3 meV, which is four spacings of the lower half of the modes. The modes have Bose–Einstein statistics, and the structure is frozen at every temperature. Anharmonicity, the long free paths of sound waves, any electrons' heat and a film's interfaces are left out.", "known_error": "It usually reads low, and it failed its check on films. For about 55 bulk oxide glasses at room temperature, it gave a median 0.8 of the measured value, and 0.65 to 1.1 for eight in ten. About a quarter of those were measured as diffusivities, which we multiplied by our own heat capacities. For 19 oxide and nitride films the median was 0.8 too, but that range was 0.5 to 1.6, and it predicted the changes between one laboratory's films no better than assuming none. In–Zn and In–Ga–Zn oxides read 0.45 to 0.75, and no oxide of Hf or Zr could be checked. Other temperatures are nearly unchecked, and the cold values can be much lower still, as Si₃N₄'s was at 100 K.", "cautions": ["Some of these results are doubtful; see the notes after them."], "at_300_k_w_per_m_k": 0.842, "along_x_y_and_z_at_300_k_w_per_m_k": [0.804, 0.819, 0.903], "by_temperature_w_per_m_k": {"100 K": 0.448, "150 K": 0.608, "200 K": 0.714, "250 K": 0.788, "300 K": 0.842, "400 K": 0.917, "500 K": 0.963, "600 K": 0.994}, "notes_on_the_results": {"cautions": ["In this cell, some interpolated modes away from Γ are imaginary, and are left out."]}}, "dielectric_response": {"method": "Perturbation theory in r²SCAN+rVV10 by our DFT code, on a shifted 2×2×2 mesh, with the ions' part from the harmonic modes at Γ. One soft mode can dominate that part in a cell.", "known_error": "These weren't themselves checked against measurements. In 356 oxide cells both constants were a median 2% above those of a method in VASP, whose static constant erred by about 25% against measured oxides. That one was 1.6 to 1.8 times too high for five of nine films with much La or Zr, and only 0.4 to 0.6 of the four highest measured constants, those of Nb₂O₅, SrTa₂O₆, LaLuO₃ and a bismuth borate.", "electronic_dielectric_constant": 2.37, "static_dielectric_constant": 9.68, "mean_born_charges_e": {"Ca": 2.34, "Mg": 1.97, "Na": 1.09, "O": -1.65, "Si": 3.07}}, "run_times": ["r²SCAN+rVV10 relaxation, perturbation theory with a field and Allen–Feldman sums in our DFT code (102 atoms): 551 s on 16 vCPUs (AMD EPYC)."]}